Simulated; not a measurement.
{"formula": "Li10N3Cl", "space_group": "P-6m2", "property": "elastic stiffness", "method": {"name": "r²SCAN, from the stresses under small strains with the atoms relaxed, at 0 K", "program": "dft", "known_error": "In our tests of r²SCAN on semiconductors and insulators without moments, the bulk modulus was typically 6% from the measured one (167 crystals), and the shear modulus 4%, mostly too high (57)."}, "notes": ["The remaining notes are on the crystal's structure and ground state.", "The gap in r²SCAN is typically 20 to 30% too narrow, by our tests."], "caution": "Some of these results are doubtful; see the notes after them.", "values": {"bulk_modulus_GPa": null, "shear_modulus_GPa": null, "young_modulus_GPa": null, "poisson_ratio": null, "elastically_stable": null, "elastic_constants_GPa": null, "density_g_per_cm3": 1.38}, "structure": {"cell": {"a": 7.325, "c": 3.815}, "sites": [["Li", "1a", 0, 0, 0], ["Li", "3j", 0.1678, 0.8322, 0], ["Li", "3j", 0.555, 0.445, 0], ["Li", "3k", 0.8417, 0.1583, 0.5], ["N", "3j", 0.8418, 0.1582, 0], ["Cl", "1d", "1/3", "2/3", 0.5]], "relaxed_in": "r²SCAN", "starting_structure": "a calculated one, made by putting other elements into a structure from the Materials Project or the Crystallography Open Database and relaxing it with the learned potential PET-OMat"}, "ground_state": {"method": "r²SCAN", "program": "dft", "energy_above_hull_meV_per_atom": 17, "magnetic_order": "none"}, "notes_on_the_results": {"notes": ["A strain of about 1% moves atoms by up to 0.83 Å, and that cell ends about 8 meV per atom below the relaxed crystal. So the crystal is unstable, or only a small barrier keeps it from a lower structure, and there are no reliable elastic constants. Atoms of the site Cl move furthest, one of them roughly along c, under the strain ε₁ = +0.2%, ε₂ = +0.8%, ε₄ = +0.7%, ε₅ = −1.3%, ε₆ = +0.9% (x along a and y in the plane of a and b).", "A linear fit to the stresses all the same gives, in GPa, C₁₁ = 92.6, C₁₂ = 27.1, C₁₃ = 4.9, C₃₃ = 126, C₄₄ = 9.4 (atoms relaxed under strains of about 1%, x along a and y in the plane of a and b). Hill's mean of those gives a bulk modulus of 42.7 GPa and a shear modulus of 22.9 GPa. These numbers may be far off, and don't count as results.", "That fit includes the lower structure's stress, so its numbers aren't this crystal's."]}, "run_times": {"this_property": ["r²SCAN relaxation in a fixed cell for the elastic constants, 2 runs (14 atoms, 128 k-points): 6 s (3 steps) and 7 s (4 steps) on 4 vCPUs (AMD EPYC).", "r²SCAN relaxation in a fixed cell for the elastic constants, 2 runs (14 atoms, 128 k-points, 8 steps): 9 to 15 s each on 16 vCPUs (AMD EPYC).", "Together these used 7.3 vCPU-minutes."]}}